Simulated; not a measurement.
{"formula": "Ba3In3Sn", "space_group": "C2/m", "property": "plasma frequency and Fermi velocity", "method": {"name": "r²SCAN", "program": "The DFT code and BoltzTraP2 26.3.1", "known_error": "In our tests on 28 metals, its plasma frequencies missed the measured ones by 13% in the median and were mostly too high, most of all in the magnets Fe and FeSn, at 1.7 and 2.6 times the measured."}, "notes": ["BoltzTraP2 interpolated the bands from 920 irreducible k-points. The sums over the Fermi surface are at 300 K, without spin–orbit coupling. The plasma frequency is Drude's, unscreened. All electrons are taken to have one mean free path λ, which isn't calculated. Correlations that make electrons heavier are left out."], "structure": {"cell": {"a": 13.447, "b": 4.807, "c": 17.292, "beta": 108.19}, "sites": [["Ba", "4i", 0.0135, 0, 0.3908], ["Ba", "4i", 0.1128, 0, 0.9241], ["Ba", "4i", 0.2382, 0, 0.2341], ["In", "4i", 0.3344, 0, 0.4595], ["In", "4i", 0.4013, 0, 0.9217], ["In", "4i", 0.4803, 0, 0.7699], ["Sn", "4i", 0.2864, 0, 0.6205]], "relaxed_in": "r²SCAN", "starting_structure": "a calculated one from the Alexandria database"}, "values": {"plasma_frequency_eV": 2.0, "rms_fermi_velocity_1e5_m_per_s": 3.36, "resistivity_times_mean_free_path_1e-16_ohm_m2": 42.9, "lowest_plasma_frequency_eV": 1.0, "highest_plasma_frequency_eV": 3.12, "resistivity_times_mean_free_path_along_best_axis_1e-16_ohm_m2": 18.3, "resistivity_times_mean_free_path_along_worst_axis_1e-16_ohm_m2": 145}, "ground_state": {"method": "r²SCAN", "program": "dft", "energy_above_hull_meV_per_atom": 100, "magnetic_order": "none"}, "notes_on_the_results": {"notes": ["The plasma frequency is 3.12 eV along b, 1.13 at 14° from [101] and 1.00 along [10−1], with a root mean square of 2.00. On their own k-mesh, these sums have 0.52 states per eV and atom at the Fermi level.", "The resistivity times λ is 18.3 × 10⁻¹⁶ Ω m² along b, 119 at 21° from the normal to the bc plane and 145 at 10° from [10−1], with a harmonic mean of 42.9."]}, "run_times": {"this_property": ["r²SCAN single point with band energies, 7 runs (14 atoms, 108 k-points): from 35 s (bands at 124 k-points) to 2.0 min (bands at 920 k-points) on 16 vCPUs (Intel Xeon), summing to 8.2 min.", "BoltzTraP2, band interpolation and Boltzmann transport, 4 runs (14 atoms, 7 bands): from 2 s (43 irreducible k-points) to 3 s (920 irreducible k-points) on 4 vCPUs (AMD EPYC), summing to 9 s.", "Together these used 2.2 vCPU-hours."]}}